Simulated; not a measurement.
{"formula": "LuCrO2", "space_group": "P2/c", "property": "magnetic ordering temperature, exchange couplings and magnons", "method": {"name": "r²SCAN linear response, with a classical Monte Carlo", "program": "The DFT code and UppASD 6.0.2"}, "notes": ["These values belong to the calculated collinear order, which may well not be the real one, and another order would have others.", "The spins are turned slightly, with all the electrons free to relax, and the energy is mapped on E = −Σ J e·e over pairs of unit vectors, so a positive J favours parallel spins.", "The magnons are from linear spin-wave theory without anisotropy.", "The response leaves out the U with which the crystal was relaxed.", "The Curie–Weiss temperature is much rougher than an ordering temperature, and can have the wrong sign where couplings compete.", "A coupling's neighbours are the number of such pairs that an atom of its first site has, on average.", "With the same couplings, quantum spins S would have mean-field and Curie–Weiss temperatures (S + 1)/S times as large as these classical ones.", "The remaining notes are on the crystal's structure and ground state.", "A non-collinear magnetic order, of which none was calculated, may be lower.", "In our tests on oxides, the gap in r²SCAN with a U missed measured ones by 0.5 eV on average, and was about as often too wide as too narrow.", "r²SCAN+U can choose the wrong magnetic order, or give one to a crystal that really has none."], "caution": "Some of these results are doubtful; see the notes after them.", "structure": {"cell": {"a": 6.365, "b": 3.387, "c": 5.868, "beta": 107.86}, "sites": [["Lu", "2e", 0, 0.2493, 0.25], ["Cr", "2f", 0.5, 0.719, 0.25], ["O", "4g", 0.1755, 0.2514, 0.6417]], "relaxed_in": "r²SCAN+U (U = 1 eV on Cr)", "starting_structure": "a calculated one from the Alexandria database"}, "values": {"neel_temperature_K": 273, "mean_field_temperature_K": 757, "curie_weiss_temperature_K": -878, "model_keeps_the_order": true, "magnon_bandwidth_meV": 105, "fastest_magnon_speed_km_per_s": 35, "slowest_magnon_speed_km_per_s": 5.1, "mean_spins_with_what_they_induce_μB": {"Cr": 4.24}, "chief_couplings": [{"pair": "Cr–Cr", "distance_Å": 3.29, "neighbours": 2, "spins": "opposed", "J_meV": -71.1}, {"pair": "Cr–Cr", "distance_Å": 3.39, "neighbours": 2, "spins": "opposed", "J_meV": -38.9}, {"pair": "Cr–Cr", "distance_Å": 3.5, "neighbours": 2, "spins": "parallel", "J_meV": -23.6}, {"pair": "Cr–Cr", "distance_Å": 5.69, "neighbours": 2, "spins": "parallel", "J_meV": 6.7}, {"pair": "Cr–Cr", "distance_Å": 5.87, "neighbours": 2, "spins": "parallel", "J_meV": 7.6}, {"pair": "Cr–Cr", "distance_Å": 6.43, "neighbours": 2, "spins": "parallel", "J_meV": 0.26}, {"pair": "Cr–Cr", "distance_Å": 6.78, "neighbours": 4, "spins": "opposed", "J_meV": 2.5}, {"pair": "Cr–Cr", "distance_Å": 6.78, "neighbours": 2, "spins": "parallel", "J_meV": 1.4}]}, "ground_state": {"method": "r²SCAN+U", "program": "dft", "energy_above_hull_meV_per_atom": 236, "magnetic_order": "antiferromagnetic"}, "notes_on_the_results": {"notes": ["In this calculation it is an insulator, with a gap of 0.49 eV. That is judged on a k-mesh, between whose points so narrow a gap may close.", "All of one atom's couplings add up to: Cr +196 meV. In such a sum each counts as positive where it favours this order. The model fades them out between 7 and 14 Å, and each sum is of the faded ones, though the chief couplings are given whole. In the model, parallel spins lie 211 meV per spin above this order, with the structure held.", "In the model this order is stable against every small turn, so no spiral, canting or other order lies lower.", "In one direction its order has next to no stiffness, since its layers or chains are hardly coupled or since couplings cancel, and a lone layer or chain of such spins never quite orders. So the Monte Carlo's figure is only an estimate: the temperature at which the order spreads across the finite sample that was simulated, or across one of its layers. Whether and where the real crystal orders would depend on its anisotropy and on quantum fluctuations, which are left out.", "The response is on a k-mesh of 126 points, with a smearing of 0.05 eV.", "For Cr, Mn, Fe and Ni, r²SCAN's couplings are usually too strong (judging by Alaei et al., arXiv:2504.15764). Classical spins order too low, which partly hides that in the temperature.", "The remaining notes are on the crystal's structure and ground state.", "The crystal's relaxation began in space group R-3m with 4 atoms in the primitive cell, and didn't keep that symmetry.", "The lowest calculated mixture of competing phases rests on the fitted energy of Cr, with which that metal's compounds are usually off by 0.1 eV for each of its atoms, and seldom by over 0.3. Alloys and other metal-rich compounds of Cr are left out in r²SCAN+U, and one of them might lower the mixture."]}, "run_times": {"this_property": ["r²SCAN single point (16 atoms, 60 k-points, spin-polarised, light settings): 26 s on 4 vCPUs (Intel Xeon).", "r²SCAN single point with exchange couplings (16 atoms, 126 k-points, spin-polarised): 2.2 min on 16 vCPUs (Intel Xeon).", "UppASD, classical Heisenberg Monte Carlo temperature scan with the model's ground state and spin waves (4 spins and 368 couplings per cell, supercells of some thousands of spins): 3.8 min on 2 vCPUs (AMD EPYC).", "Together these used 44 vCPU-minutes."]}}